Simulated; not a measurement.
{"conductor": "Al3Zr (D023)", "space_group": "I4/mmm (139)", "shape": "a free-standing (110) film with both faces ending in Al", "atoms_in_the_bare_cut's_repeat": "Al10Zr2", "nominal_thickness_nm_at_r²SCAN's_lattice": 0.42, "series": ["The (110) films of Al3Zr (D023) with both faces ending in Al"], "about": "The ballistic conductance counts the channels that are open along the current, with the atoms at rest. It's the most that this perfect periodic structure could pass, with ideal contacts, and isn't a resistivity: a real line conducts far less once it's longer than a mean free path, and roughness can scatter its surface's states most.", "method": "Plane-wave PAW DFT in VASP, in r²SCAN, PBEsol, RPBE and PBEsol+SOC, at 450 eV, with the datasets Al and Zr_sv, about 15 Å of vacuum and no dipole correction. The structure is r²SCAN's, and in PBEsol and RPBE it's scaled evenly to that method's own bulk volume, without being relaxed again. PBEsol+SOC adds spin–orbit coupling to PBEsol's converged potential, without further self-consistency. The self-consistent run, which gives the work function, has a Gaussian smearing of 0.06 eV, and k-points that span 60 Å or more. In its fixed potential we took the bands and their slopes at 368 k-points in r²SCAN, on a mesh that is 3 times as fine near the Fermi level. Our own script then continued each level linearly across its cell of that mesh, found the chemical potential at 300 K, and averaged the number of open channels over the electrons' energies. The bulk's values are calculated likewise, along the same direction. The nominal thickness is that of a layer that holds the conductor's atoms at the bulk's mean volume for an atom. The excess energy is at 0 K, over as much of the bulk crystal as its atoms make, with the rest as Al metal. That is a lower bound, as the conductor may form a richer compound before it can stand beside that element. 1 fΩ m² is 10⁻¹⁵ Ω m², and one quantum is 77.5 µS.", "structure_found_by": "It's a flat cut through the crystal. It keeps r²SCAN's bulk lattice along its plane, in the shortest repeat. PBEsol relaxed all its atoms, both as cut and from a shaken start with no symmetry. The shaken one ended 0.188 eV lower, and r²SCAN then relaxed that. Longer repeats and other packings weren't searched, so it needn't be the lowest form, and a real film might reconstruct or break up. r²SCAN's relaxation has 0.1 eV of smearing, and k-points that span 40 Å or more. With those it also tried a start with parallel moments and one with mixed signs. No moment of 0.1 μB stayed that lowers the cell by 3 meV, so the final runs start with no spin.", "tests": "Our sums gave free electrons' exact conductance within 1% in one, two and three dimensions, but they can miscount at a node or a small gap, usually upwards, unless the mesh there is very fine. Several metals' bulk conductances are within about 1% of those that a second code, our DFT code, gave by another method, and CoSi's and CuAl2's within 3%. A finer mesh moved most tested bulks' by at most about 1%. In seven films, of Cu, Ru, Mo, NiAl, MoP, CoSi and NbAs, a cutoff of 600 eV, 5 Å more vacuum, denser k-points or a finer mesh for the bands moved r²SCAN's conductance by at most 1.1%, its excess energy by 0.4% and its work function by 0.03 eV (0.7%). ", "lab_check": "The conductance hasn't been checked against measurements. The work functions missed our check, on 24 clean faces of ten elements, in films of 1.5 nm or more, against Derry, Kern and Worth's recommended values (as arXiv:1902.07811 quotes them). On average r²SCAN's were 0.28 eV (5.9%) off, PBEsol's 0.20 eV (4.2%) and RPBE's 0.41 eV (8.7%), mostly too low, where our mark was 5%. Their changes between faces were 38 to 43% off, against a mark of 35%, though about 89% had the right sign.", "doubts": ["Some of these results are doubtful; see the notes after them."], "results": {"r²SCAN": {"ballistic_conductance_along": {"[1-10]": {"in_quanta_of_2e2_over_h_per_nm_of_width": 2.62, "per_area_of_the_cross_section_per_fOhm_m2": 0.479, "the_bulk's_per_fOhm_m2": 0.43, "over_the_bulk's": 1.11, "quanta_with_the_chemical_potential_shifted_by_eV": {"-0.2": 4.11, "-0.1": 3.54, "+0.1": 2.5, "+0.2": 2.77}, "conductivity_over_the_bulk's_if_all_states_had_one_lifetime": 0.84}, "[1-1-1]": {"in_quanta_of_2e2_over_h_per_nm_of_width": 1.51, "per_area_of_the_cross_section_per_fOhm_m2": 0.276, "the_bulk's_per_fOhm_m2": 0.313, "over_the_bulk's": 0.88, "quanta_with_the_chemical_potential_shifted_by_eV": {"-0.2": 2.45, "-0.1": 2.21, "+0.1": 1.67, "+0.2": 1.76}, "conductivity_over_the_bulk's_if_all_states_had_one_lifetime": 0.509}}, "density_of_states_at_the_chemical_potential_per_eV_and_atom_of_the_conductor": 0.372, "the_bulk's_density_of_states": 0.238, "work_function_eV": 4.38, "excess_energy_eV_per_atom": 0.695, "excess_energy_per_nominal_surface_J_m2": 1.37}, "PBEsol": {"lengths_scaled_by": 0.9977, "ballistic_conductance_along": {"[1-10]": {"in_quanta_of_2e2_over_h_per_nm_of_width": 2.57, "per_area_of_the_cross_section_per_fOhm_m2": 0.471, "the_bulk's_per_fOhm_m2": 0.435, "over_the_bulk's": 1.08, "quanta_with_the_chemical_potential_shifted_by_eV": {"-0.2": 4.06, "-0.1": 3.47, "+0.1": 2.63, "+0.2": 2.81}, "conductivity_over_the_bulk's_if_all_states_had_one_lifetime": 0.837}, "[1-1-1]": {"in_quanta_of_2e2_over_h_per_nm_of_width": 1.52, "per_area_of_the_cross_section_per_fOhm_m2": 0.278, "the_bulk's_per_fOhm_m2": 0.315, "over_the_bulk's": 0.882, "quanta_with_the_chemical_potential_shifted_by_eV": {"-0.2": 2.63, "-0.1": 2.28, "+0.1": 1.69, "+0.2": 1.64}, "conductivity_over_the_bulk's_if_all_states_had_one_lifetime": 0.525}}, "density_of_states_at_the_chemical_potential_per_eV_and_atom_of_the_conductor": 0.371, "the_bulk's_density_of_states": 0.256, "work_function_eV": 4.35, "excess_energy_eV_per_atom": 0.717, "excess_energy_per_nominal_surface_J_m2": 1.42}, "RPBE": {"lengths_scaled_by": 1.0113, "ballistic_conductance_along": {"[1-10]": {"in_quanta_of_2e2_over_h_per_nm_of_width": 2.62, "per_area_of_the_cross_section_per_fOhm_m2": 0.473, "the_bulk's_per_fOhm_m2": 0.422, "over_the_bulk's": 1.12, "quanta_with_the_chemical_potential_shifted_by_eV": {"-0.2": 3.94, "-0.1": 3.57, "+0.1": 2.54, "+0.2": 2.71}, "conductivity_over_the_bulk's_if_all_states_had_one_lifetime": 0.853}, "[1-1-1]": {"in_quanta_of_2e2_over_h_per_nm_of_width": 1.52, "per_area_of_the_cross_section_per_fOhm_m2": 0.275, "the_bulk's_per_fOhm_m2": 0.305, "over_the_bulk's": 0.902, "quanta_with_the_chemical_potential_shifted_by_eV": {"-0.2": 2.45, "-0.1": 2.28, "+0.1": 1.64, "+0.2": 1.54}, "conductivity_over_the_bulk's_if_all_states_had_one_lifetime": 0.518}}, "density_of_states_at_the_chemical_potential_per_eV_and_atom_of_the_conductor": 0.401, "the_bulk's_density_of_states": 0.261, "work_function_eV": 4.22, "excess_energy_eV_per_atom": 0.601, "excess_energy_per_nominal_surface_J_m2": 1.16}, "PBEsol+SOC": {"lengths_scaled_by": 0.9977, "ballistic_conductance_along": {"[1-10]": {"in_quanta_of_2e2_over_h_per_nm_of_width": 2.57, "per_area_of_the_cross_section_per_fOhm_m2": 0.471, "the_bulk's_per_fOhm_m2": 0.434, "over_the_bulk's": 1.08, "quanta_with_the_chemical_potential_shifted_by_eV": {"-0.2": 4.03, "-0.1": 3.46, "+0.1": 2.62, "+0.2": 2.81}, "conductivity_over_the_bulk's_if_all_states_had_one_lifetime": 0.837}, "[1-1-1]": {"in_quanta_of_2e2_over_h_per_nm_of_width": 1.51, "per_area_of_the_cross_section_per_fOhm_m2": 0.277, "the_bulk's_per_fOhm_m2": 0.315, "over_the_bulk's": 0.88, "quanta_with_the_chemical_potential_shifted_by_eV": {"-0.2": 2.62, "-0.1": 2.27, "+0.1": 1.69, "+0.2": 1.64}, "conductivity_over_the_bulk's_if_all_states_had_one_lifetime": 0.524}}, "density_of_states_at_the_chemical_potential_per_eV_and_atom_of_the_conductor": 0.371, "the_bulk's_density_of_states": 0.256}}, "agreement_on_the_conductance_per_area": {"[1-10]": {"range_across_methods_as_percent_of_their_mean": 2, "it_is": "above the bulk's in every method"}, "[1-1-1]": {"range_across_methods_as_percent_of_their_mean": 1, "it_is": "below the bulk's in every method"}}, "inside_the_film": {"about": "In r²SCAN. The shares of the conductance along [1-10] weigh each state by its projections on the atoms' spheres, which favour d orbitals.", "layers": 3, "spacings_of_the_top_layers_in_the_bulk_and_here_A": [[1.414, 1.306], [1.414, 1.306]], "percent_of_the_conductance_by_layer_from_the_top": [["Al4", 18.4], ["Al2Zr2", 63.3], ["Al4", 18.4]]}, "structure_in_r²SCAN": {"repeat_A": [[5.654, 0.0, 0.0], [2.827, 8.6072, 0.0]], "currents'_directions": {"[1-10]": [1.0, 0.0, 0.0], "[1-1-1]": [0.312, 0.95, 0.0]}, "atoms_A": [["Al", 4.277, 4.087, 7.597], ["Al", 1.379, 4.087, 7.598], ["Al", -1.487, 0.35, 7.547], ["Al", 1.489, 0.35, 7.547], ["Al", 2.828, 2.04, 9.52], ["Al", 5.655, 6.566, 8.237], ["Zr", 2.828, 6.494, 8.449], ["Zr", 0.001, 2.112, 9.307], ["Al", 1.45, 4.519, 10.159], ["Al", 4.206, 4.519, 10.159], ["Al", 1.489, -0.351, 10.21], ["Al", -1.487, -0.351, 10.21]]}, "notes_on_the_results": {"doubts": ["An atom moved by 0.7 Å from the ideal cut, so this has partly rebuilt itself, and may no longer have the named faces or the crystal's packing.", "In PBEsol and PBEsol+SOC the conductance changes by over half within 0.1 eV of the chemical potential, so a small error in the levels would move it much."]}, "run_times": ["r²SCAN relaxation of a bulk crystal, in VASP, 4 runs (1 to 8 atoms): 12 to 1,015 s each on 16 vCPUs (AMD EPYC, Intel Xeon).", "r²SCAN bands of a bulk crystal, in VASP (8 atoms): 2,958 s on 32 vCPUs (AMD EPYC).", "PBEsol relaxation of a bulk crystal, in VASP, 4 runs (1 to 8 atoms): 6 to 493 s each on 16 vCPUs (AMD EPYC).", "PBEsol bands of a bulk crystal, in VASP (8 atoms): 1,042 s on 32 vCPUs (Intel Xeon).", "RPBE relaxation of a bulk crystal, in VASP, 4 runs (1 to 8 atoms): 6 to 1,514 s each on 16 vCPUs (AMD EPYC, Intel Xeon).", "RPBE bands of a bulk crystal, in VASP (8 atoms): 1,830 s on 32 vCPUs (AMD EPYC).", "PBEsol bands with spin–orbit coupling of a bulk crystal, in VASP (8 atoms): 4,928 s on 32 vCPUs (Intel Xeon).", "PBEsol relaxation of a film, in VASP, 2 runs (12 atoms): 97 to 700 s each on 16 vCPUs (AMD EPYC, Intel Xeon).", "r²SCAN relaxation of a film, in VASP (12 atoms): 1,595 s on 16 vCPUs (AMD EPYC).", "r²SCAN single point of a film, in VASP, 2 runs (12 atoms): 397 to 448 s each on 16 vCPUs (AMD EPYC, Intel Xeon).", "r²SCAN bands of a film, in VASP (12 atoms): 6,242 s on 16 vCPUs (AMD EPYC).", "r²SCAN single point of a bulk crystal, in VASP, 2 runs (1 to 8 atoms): 20 to 1,284 s each on 16 vCPUs (AMD EPYC).", "PBEsol bands of a film, in VASP (12 atoms): 3,778 s on 16 vCPUs (AMD EPYC).", "PBEsol single point of a bulk crystal, in VASP, 2 runs (1 to 8 atoms): 5 to 512 s each on 16 vCPUs (AMD EPYC, Intel Xeon).", "RPBE bands of a film, in VASP (12 atoms): 2,088 s on 16 vCPUs (Intel Xeon).", "RPBE single point of a bulk crystal, in VASP, 2 runs (1 to 8 atoms): 37 to 831 s each on 16 vCPUs (AMD EPYC).", "PBEsol bands with spin–orbit coupling of a film, in VASP (12 atoms): 8,417 s on 16 vCPUs (AMD EPYC)."]}